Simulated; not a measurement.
{"formula": "Y3MgAgAu2Cd2", "space_group": "Amm2", "property": "Bader charges", "method": {"name": "r²SCAN, with Bader's analysis of the density", "program": "our DFT code", "known_error": "In our tests on over 100 crystals, our DFT code's and VASP's mean charges of an element differed by 0.01 e in the median, and by about 0.3 e at most, in perchlorates, where our DFT code's match a calculation with all the electrons."}, "notes": ["A Bader charge is not an oxidation state: in a salt it's usually smaller, and in an alloy it also counts how the atoms share the space.", "Our own script averages the atoms' charges, and gives any maximum of the density on a bond between two like atoms of a non-metal or metalloid to those atoms.", "Electrons between the atoms, as in an electride, count as an atom's unless the density has a maximum there.", "The values leave out spin–orbit coupling."], "structure": {"cell": {"a": 3.924, "b": 13.488, "c": 7.7}, "sites": [["Y", "2a", 0, 0, 0], ["Y", "4d", 0, 0.2105, 0.3942], ["Mg", "2b", 0.5, 0, 0.3449], ["Ag", "2a", 0, 0, 0.5896], ["Au", "4e", 0.5, 0.1621, 0.1035], ["Cd", "4e", 0.5, 0.1285, 0.7213]], "relaxed_in": "r²SCAN", "starting_structure": "a calculated one from the Open Quantum Materials Database"}, "values": {"mean_charges_e": {"Y": 1.71, "Mg": 1.39, "Ag": -1.44, "Au": -2.1, "Cd": -0.44}, "mean_basin_volumes_Å3": {"Y": 16.6, "Mg": 8.0, "Ag": 28.9, "Au": 33.9, "Cd": 24.6}}, "ground_state": {"method": "r²SCAN", "program": "our DFT code", "energy_above_hull_meV_per_atom": 0, "magnetic_order": "none"}, "run_times": {"this_property": ["Our DFT code, r²SCAN single point with Bader charges (9 atoms, 480 k-points): 77 s on 4 vCPUs (Intel Xeon)."]}}